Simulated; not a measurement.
{"formula": "PbGeO3", "space_group": "R-3", "property": "band gap", "method": {"name": "HSE06, without phonons or spin–orbit coupling, but for the values that name the coupling", "program": "dft", "known_error": "In our tests on 31 oxides and halides of Zn, Cd, Ga, In, Ge, Sn or Sb, HSE06's gap was nearly always narrower than the measured one, by 0.55 eV on average."}, "notes": ["HSE06's band edges were sought on its k-mesh, at points where the ground state's bands lie at or near their edges, and where its own levels pointed to a narrower gap. So a place that symmetry doesn't fix is usually taken from those bands, and is only rough.", "The change that spin–orbit coupling makes to the gap is from HSE06 made self-consistent with it.", "HSE06's band edges weren't searched for again with the coupling, so its gap with that may really be narrower.", "Coordinates of k are in the reciprocal axes of the conventional cell."], "caution": "The crystal's structure or ground state is in some doubt; see the notes after the results.", "values": {"band_gap_eV": 3.85, "gap_type": "indirect", "valence_top_at": "zone-boundary point k = (0, 1, 0.5)", "conduction_bottom_at": "near k = (0, 0, 0.47)", "least_direct_gap_eV": 4.09, "least_direct_gap_at": "near k = (0.17, −0.08, 0.5)", "band_gap_with_spin_orbit_eV": 3.72, "least_direct_gap_with_spin_orbit_eV": 3.95}, "measured": ["Measured on PbGeO3 (phase not stated): optical gap 3.94 eV (powder, nanostructure, flower-like microstructures of nanorods 100-300 nm wide, optical absorption edge)."], "structure": {"cell": {"a": 15.636, "c": 7.289}, "sites": [["Pb", "18f", 0.0466, 0.2542, 0.463], ["Ge", "18f", 0.0428, 0.2204, 0.9778], ["O", "18f", 0.0004, 0.2538, 0.7852], ["O", "18f", 0.0167, 0.4532, 0.8013], ["O", "18f", 0.056, 0.8769, 0.8986]], "relaxed_in": "r²SCAN", "starting_structure": "a measured one from the Crystallography Open Database"}, "ground_state": {"method": "r²SCAN", "program": "dft", "energy_above_hull_meV_per_atom": 0, "band_gap_eV": 3.19, "band_gap_with_spin_orbit_eV": 3.06, "magnetic_order": "none"}, "notes_on_the_results": {"notes": ["The remaining notes are on the crystal's structure and ground state.", "The ground state's band edges weren't searched for again with spin–orbit coupling, so its gap with that may be too wide."]}, "run_times": {"this_property": ["HSE06 single point with band energies, 2 runs (30 atoms, 3×3×3 k-mesh): 54 s (bands at 3 k-points) and 59 s (bands at 5 k-points) on 16 vCPUs (AMD EPYC).", "HSE06+SOC single point with band energies (30 atoms, 3×3×3 k-mesh, bands at 3 k-points): 4.9 min on 32 vCPUs (AMD EPYC).", "Together these used 3.1 vCPU-hours."]}}